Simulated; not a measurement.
{"formula": "Co2RhGa4", "space_group": "I4/mmm", "property": "magnetic ground state among collinear orders", "method": {"name": "r²SCAN", "program": "dft", "known_error": "On metals of V to Ni other than oxides and halides in our tests, it told rightly whether a magnet has a net moment or is an antiferromagnet in 82 of 96, made strong magnets' net moments 14% too large on average, and gave moments to 13 of 22 that have no magnetic order. Its competing phases and elements may have used any of our builds. Put on one zero, their energies agreed within 0.13 meV per atom in nine of ten, but about one magnetic run in fifty ended in another state."}, "notes": ["The moments are spins alone, and a site's is that within a sphere whose radius is about 0.4 of its atom's shortest bond.", "r²SCAN puts the magnetic metals Cr, Fe and Co too low in energy beside many of their compounds, so one that has been made can seem unstable, most of all where that element is among its competing phases.", "Plain r²SCAN's moments in the antiferromagnetic metals that we tested were about right where the measured ones are large, but 1 to 2 μB too high where those are about 2 μB or less. Plain r²SCAN also gives moments, small or large, to many metals that have no magnetic order."], "caution": "Some of these results are doubtful; see the notes after them.", "structure": {"cell": {"a": 5.849, "c": 5.654}, "sites": [["Co", "4c", 0, 0.5, 0], ["Rh", "2a", 0, 0, 0], ["Ga", "8f", 0.25, 0.25, 0.25]], "relaxed_in": "r²SCAN", "starting_structure": "a calculated one from the Alexandria database"}, "values": {"magnetic_order": "antiferromagnetic", "kind_of_order_is_decided_in_this_method": true, "net_moment_μB_per_formula_unit": 0.0, "site_moments_μB": {"Co": [1.07, -1.07]}, "list_of_orders": [{"order": "spins opposed in none of the Co–Co pairs at 2.86 Å and all at 4.10 Å", "energy_meV_per_magnetic_atom": -17.7}, {"order": "the ground state's order (spins opposed in all of the Co–Co pairs at 2.86 Å and all at 4.10 Å)", "energy_meV_per_magnetic_atom": -17.6}, {"order": "spins opposed in half of the Co–Co pairs at 2.86 Å and all at 4.10 Å", "energy_meV_per_magnetic_atom": -4.5}, {"order": "parallel spins (0.7 μB on Co)", "energy_meV_per_magnetic_atom": 0}]}, "ground_state": {"method": "r²SCAN", "program": "dft", "energy_above_hull_meV_per_atom": 64}, "notes_on_the_results": {"notes": ["By their coarse meshes of k-points, the list's energies can be several meV off.", "Spins are opposed in all of the Co–Co pairs at 2.83 Å. The spins form alternating (101) layers, 2.0 Å apart.", "This is the lowest state found from ten collinear starts. The list's distances and energies, per Co, are from rougher runs with fewer k-points, on the structure relaxed from parallel spins. With the two compared states relaxed and with the full k-points, this state lies 25 meV per Co below parallel spins. The list leaves out further states, from +15.1 up."]}}